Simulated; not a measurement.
{"formula": "Sc2ZrF11", "space_group": "Ibam", "property": "lattice thermal conductivity", "of": {"temperature_K": 300}, "method": {"name": "harmonic phonons by finite displacements in r²SCAN", "program": "Our DFT code for the forces and phonopy 4.13 for the interpolation, with our own scripts for the force constants and sums", "known_error": "In our tests of r²SCAN, 11 of 136 crystals with a measured structure had an imaginary mode, and in 7 crystals whose lowest mode was at 20i to 73i cm⁻¹, VASP's lay within 9 cm⁻¹ of it."}, "notes": ["The remaining notes are on the crystal's structure and ground state.", "Where the moments lie on non-metals, the gap in r²SCAN can be far narrower than a hybrid functional's.", "r²SCAN can choose the wrong magnetic order, or give one to a crystal that really has none."], "caution": "Some of these results are doubtful; see the notes after them.", "structure": {"cell": {"a": 7.663, "b": 9.614, "c": 10.229}, "sites": [["Sc", "8j", 0.1611, 0.3062, 0], ["Zr", "4a", 0, 0, 0.25], ["F", "4d", 0.5, 0, 0], ["F", "8j", 0.1096, 0.6938, 0], ["F", "16k", 0.101, 0.1694, 0.1437], ["F", "16k", 0.2098, 0.0763, 0.3657]], "relaxed_in": "r²SCAN", "starting_structure": "a calculated one from the Alexandria database"}, "values": {"conductivity_W_per_m_K": null}, "ground_state": {"method": "r²SCAN", "program": "our DFT code", "energy_above_hull_meV_per_atom": 70, "magnetic_order": "ferromagnetic", "kind_of_order_is_decided_in_this_method": false}, "notes_on_the_results": {"notes": ["No conductivity was calculated, since the Boltzmann equation needs every phonon to be real.", "There are imaginary modes at 2 of the 5 wavevectors that were calculated. The lowest calculated mode is 31i cm⁻¹ at Γ. It has 93% of its kinetic energy on F. F moves furthest. So the crystal would distort at 0 K, unless zero-point motion prevents it. Heat can make such a structure stable, which harmonic phonons can't show.", "The remaining notes are on the crystal's structure and ground state.", "The magnetic order is undecided, since the lowest states are too close to rank with confidence."]}, "run_times": {"this_property": ["Our DFT code, r²SCAN single point, 108 runs (spin-polarised): from 17 s (28 atoms, 4×4×4 k-mesh) to 2.5 min (56 atoms, 32 k-points) on 16 vCPUs, summing to 2.2 h.", "Our DFT code, PBEsol single point (28 atoms, 3×3×3 k-mesh, spin-polarised): 25 s on 4 vCPUs (Intel Xeon).", "Our DFT code, PBEsol single point, 2 runs (28 atoms, spin-polarised): 13 s (96 k-points) and 17 s (128 k-points) on 16 vCPUs (Intel Xeon).", "Our DFT code, PBEsol relaxation (28 atoms, 45 k-points, spin-polarised, 6 steps): 12 s on 16 vCPUs (Intel Xeon).", "Our DFT code, PBEsol single point with band energies, 2 runs (28 atoms, 96 k-points, spin-polarised): 15 s (bands at 11 k-points) and 36 s (bands at 75 k-points) on 16 vCPUs (Intel Xeon).", "Our DFT code, PBEsol DFPT permittivity and Born charges with their ground state (28 atoms, 96 k-points, further k-points of its own for the field's response, spin-polarised): 1.7 min on 16 vCPUs (Intel Xeon).", "phonopy, phonon spectrum and thermal properties from given force constants (28 atoms): 7 s on 4 vCPUs (AMD EPYC).", "phonopy, phonon density of states from given force constants (28 atoms): 3 s on 4 vCPUs (AMD EPYC).", "Together these used 35 vCPU-hours."]}}